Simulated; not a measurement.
{"formula": "La4HfN5", "space_group": "I4", "property": "relaxed structure and formation energy", "method": {"name": "r²SCAN", "program": "dft", "known_error": "On compounds other than oxides and halides in our tests, it missed measured formation enthalpies by 0.06 eV per atom and volumes by 1.6% on average. Its competing phases and elements may have used one too. Put on one zero, their energies agreed within 0.13 meV per atom in nine of ten, but about one magnetic run in fifty ended in another state."}, "notes": ["A learned potential took the relaxation's first steps, and DFT finished it. No distortion of lower symmetry was looked for, except any that an order of spins or orbitals brings, so the crystal may be unstable against one.", "The values with spin–orbit coupling rest on a further run, with no atom moved. All the others leave it out.", "The hull is built from a list of measured and predicted phases of these elements, in the same method. Most of those were relaxed by a learned potential and then loosely by DFT, which in a few left the potential's cell as it was.", "In our tests the cohesive energies of 22 transition metals missed by 0.4 eV per atom on average, and a compound carries its elements' errors in proportion.", "The states at the Fermi level are averaged over about 0.1 eV.", "A label such as N1 counts that element's sites, in the structure's order.", "The formation energy is relative to double hcp La, hcp Hf and N₂ molecules.", "Our list of phases has no other structure of this formula, so none was compared."], "values": {"formation_energy_eV_per_atom": -1.604, "energy_above_hull_meV_per_atom": 25, "cohesive_energy_eV_per_atom": 6.21, "band_gap_eV": 0.0, "states_at_fermi_level_per_eV_per_atom": 0.21, "unenhanced_sommerfeld_coefficient_mJ_per_K2_per_mol_of_atoms": 0.5, "density_g_per_cm3": 7.79, "volume_Å3_per_atom": 17.14, "magnetic_order": "none", "formation_energy_with_spin_orbit_eV_per_atom": -1.604, "band_gap_with_spin_orbit_eV": 0.0, "states_at_fermi_level_with_spin_orbit_per_eV_per_atom": 0.21, "dimensions_of_bonding": 3, "is_polar": true, "nearest_neighbours_Å": {"Hf–N": 2.04, "La–N": 2.5}, "neighbours": {"La": "6 N at 2.50 to 2.87 Å, 3 Hf (1 at 3.53, 1 at 3.56 and 1 at 3.84 Å) and 9 La at 3.60 to 3.70 Å [LaN₆ octahedron, uneven bonds, angles 75 to 97°]", "Hf": "5 N (1 at 2.04 and 4 at 2.28 Å) and 12 La (4 at 3.53, 4 at 3.56 and 4 at 3.84 Å)", "N1": "1 Hf at 2.04 Å and 4 La at 2.59 Å", "N2": "1 Hf at 2.28 Å and 5 La at 2.50 to 2.87 Å"}, "lowest_mixture_of_other_formulas": [{"formula": "LaN", "space_group": "I4mm", "share_of_atoms": 0.6, "formation_energy_eV_per_atom": -1.531, "structure_is_from": "our own calculations"}, {"formula": "LaHfN2", "space_group": "R-3m", "share_of_atoms": 0.4, "formation_energy_eV_per_atom": -1.777, "structure_is_from": "Alexandria"}], "energy_above_that_mixture_meV_per_atom": 25}, "structure": {"cell": {"a": 8.048, "c": 5.293}, "sites": [["La", "8c", 0.1065, 0.2997, 0], ["Hf", "2a", 0, 0, 0.459], ["N", "2a", 0, 0, 0.0735], ["N", "8c", 0.0899, 0.267, 0.5024]], "relaxed_in": "r²SCAN", "before_relaxation": {"source": "a calculated one from the Alexandria database", "space_group": "I4", "cell": {"a": 8.06, "c": 5.295}, "sites": [["La", "8c", 0.1065, 0.2994, 0], ["Hf", "2a", 0, 0, 0.459], ["N", "2a", 0, 0, 0.0704], ["N", "8c", 0.0904, 0.2672, 0.501]]}}, "notes_on_the_results": {"notes": ["Through its 6 N, La shares edges with 9 La and 2 Hf, and corners with 5 La (La–N–La 163 to 169°) and 2 Hf. Through its 5 N, Hf shares edges with 8 La, and corners with 8 La.", "The LaN in the mixture lies 12 meV per atom below a measured form, which is in space group Fm-3m (COD 1537959).", "The relaxed crystal is itself among the listed phases, one from Alexandria.", "No lower state came from starting with parallel spins."]}, "run_times": {"relaxation_and_ground_state": ["The learned potential PET-MAD, first guess at the structure, which DFT may not use (10 atoms): 20 s on 4 vCPUs (Intel Xeon).", "r²SCAN single point, 5 runs (10 atoms): from 16 s (180 k-points, light settings) to 39 s (500 k-points) on 4 vCPUs (AMD EPYC), summing to 1.9 min.", "r²SCAN relaxation (10 atoms, 256 k-points, 6 steps): 13 s on 16 vCPUs (AMD EPYC).", "r²SCAN single point with band energies (10 atoms, 256 k-points, bands at 191 k-points): 16 s on 16 vCPUs (AMD EPYC).", "r²SCAN single point with density of states (10 atoms, 6×6×6 k-mesh, 12×12×12 k-mesh for the density of states): 14 s on 16 vCPUs (AMD EPYC).", "r²SCAN+SOC single point with density of states (10 atoms, 6×6×6 k-mesh, 12×12×12 k-mesh for the density of states): 79 s on 16 vCPUs (AMD EPYC).", "Together these used 42 vCPU-minutes."]}}